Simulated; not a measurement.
{"formula": "CrMnCoSi", "space_group": "F-43m", "property": "plasma frequency and Fermi velocity", "method": {"name": "r²SCAN", "program": "The DFT code and BoltzTraP2 26.3.1", "known_error": "In our tests on 28 metals, its plasma frequencies missed the measured ones by 13% in the median and were mostly too high, most of all in the magnets Fe and FeSn, at 1.7 and 2.6 times the measured."}, "notes": ["BoltzTraP2 interpolated the bands from 145 irreducible k-points. The sums over the Fermi surface are at 300 K, without spin–orbit coupling. The plasma frequency is Drude's, unscreened. All electrons are taken to have one mean free path λ, which isn't calculated. Correlations that make electrons heavier are left out.", "These are the figures of the magnetic order that is given, and can change much with that order.", "The remaining notes are on the crystal's structure and ground state.", "r²SCAN puts the magnetic metals Cr, Fe and Co too low in energy beside many of their compounds, so one that has been made can seem unstable, most of all where that element is among its competing phases.", "r²SCAN can give a metal moments that are too large, or that the real one lacks, and can choose the wrong order."], "values": {"plasma_frequency_eV": 1.74, "rms_fermi_velocity_1e5_m_per_s": 2.03, "resistivity_times_mean_free_path_1e-16_ohm_m2": 35.9, "spin_polarisation_of_current_percent": 100}, "structure": {"cell": {"a": 5.721}, "sites": [["Cr", "4a", 0, 0, 0], ["Mn", "4c", 0.25, 0.25, 0.25], ["Co", "4b", 0.5, 0.5, 0.5], ["Si", "4d", 0.75, 0.75, 0.75]], "relaxed_in": "r²SCAN", "starting_structure": "a calculated one from the Open Quantum Materials Database"}, "ground_state": {"method": "r²SCAN", "program": "dft", "energy_above_hull_meV_per_atom": 13, "magnetic_order": "ferrimagnetic"}, "notes_on_the_results": {"notes": ["The mean plasma frequency is 1.74 eV for the majority spin and 0.00 eV for the minority spin, which add in squares. In these sums the two spins have 0.33 and 0.00 states per eV and atom. With one relaxation time, the current's spin polarisation is 100%, in favour of the majority spin."]}, "run_times": {"this_property": ["r²SCAN single point with band energies, 3 runs (4 atoms, 17×17×17 k-mesh, spin-polarised): from 19 s (bands at 72 k-points) to 32 s (bands at 320 k-points) on 4 vCPUs (AMD EPYC), summing to 72 s.", "BoltzTraP2, band interpolation and Boltzmann transport, 2 runs (4 atoms, 7 bands): 7 s (72 irreducible k-points) and 7 s (145 irreducible k-points) on 4 vCPUs (AMD EPYC).", "Together these used 5.7 vCPU-minutes."]}}